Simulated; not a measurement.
{"formula": "Ge4Te3Se", "space_group": "R3m", "property": "core-level binding energy in X-ray photoemission", "of": {"line": "Te 3d5/2"}, "method": {"name": "HSE06 without the valence electrons' spin–orbit coupling, with a core electron taken out of one atom in a supercell of 32 atoms, and the valence electrons relaxed (ΔSCF)", "program": "dft", "known_error": "In our tests without moments, this calculation in HSE06 put 15 measured lines of elements past Ti too low by 0.4 to 2.8 eV, so only differences between one element's crystals should be set against measurements."}, "notes": ["The hole leaves the supercell charged. The DFT code adds 0.06 eV for its periodic images, with the electrons' permittivity of 31.3 to 38.4 that it gives in r²SCAN.", "Counted from the valence band's top, an energy tells as much of that top as of the atom's charge, and a spectrum that is counted from the Fermi level would lie higher.", "If the valence band's top is mainly of the p states of Te, spin–orbit coupling would raise it, and the energy with it, by tenths of an eV.", "The energies are the calculation's own, with no measured line to set their scale. In the supercell, the DFT code's search for a lower state of the electrons was off. Satellites, vibrations and surfaces are left out.", "The remaining notes are on the crystal's structure and ground state.", "The ground state's two gaps alone don't show whether spin–orbit coupling has inverted the bands."], "caution": "The crystal's structure or ground state is in some doubt; see the notes after the results.", "structure": {"cell": {"a": 8.236, "c": 10.785}, "sites": [["Ge", "3a", 0, 0, 0], ["Ge", "9b", 0.1575, 0.8425, 0.3335], ["Te", "9b", 0.1664, 0.8336, 0.802], ["Se", "3a", 0, 0, 0.4559]], "relaxed_in": "r²SCAN+rVV10", "starting_structure": "an ordered model of a disordered alloy, made by putting other elements into a structure from the Materials Project or the Crystallography Open Database and relaxing it with the learned potential PET-OMat"}, "values": {"binding_energy_from_the_valence_band_top_eV": 569.66, "counted_from": "the valence band's top"}, "ground_state": {"method": "r²SCAN+rVV10", "program": "dft", "energy_above_hull_meV_per_atom": 47, "magnetic_order": "none"}, "notes_on_the_results": {"notes": ["The same calculation in plain r²SCAN gives 572.47 eV. Part of that difference is the core's own, and alike in all of the element's crystals.", "The remaining notes are on the crystal's structure and ground state.", "In r²SCAN+rVV10, a gap as narrow as this crystal's is often half the real one, or less."]}, "run_times": {"this_property": ["HSE06 single point (8 atoms, 32 k-points): 20 s on 16 vCPUs (AMD EPYC).", "r²SCAN DFPT permittivity and Born charges with their ground state (8 atoms, 175 k-points, 275-point k-mesh for the density and further k-points of its own for the field's response): 2.6 min on 16 vCPUs (AMD EPYC).", "pydefect, image-charge correction: 2 s on 4 vCPUs (AMD EPYC).", "HSE06 ΔSCF core-level binding energy from a ground state and a spin-polarised core-hole run (32 atoms, 2×2×2 k-mesh): 16 min on 32 vCPUs (AMD EPYC).", "r²SCAN+rVV10 single point (8 atoms, 32 k-points): 6 s on 4 vCPUs (AMD EPYC).", "r²SCAN single point (8 atoms, 32 k-points): 6 s on 4 vCPUs (AMD EPYC).", "r²SCAN ΔSCF core-level binding energy from a ground state and a spin-polarised core-hole run (32 atoms, 2×2×2 k-mesh): 59 s on 16 vCPUs (AMD EPYC).", "Together these used 9.4 vCPU-hours."]}}